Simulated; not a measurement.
{"formula": "Y3Rh2Ir", "space_group": "P4/mmm", "property": "relaxed structure and formation energy", "method": {"name": "r²SCAN", "program": "our DFT code", "known_error": "On alloys and other crystals with few anions or none in our tests, it missed measured formation enthalpies by 0.05 eV per atom and volumes by 1.5% on average. Its competing phases and elements may have used any of our builds. Put on one zero, their energies agreed within 0.13 meV per atom in nine of ten, but about one magnetic run in fifty ended in another state."}, "notes": ["A learned potential took the relaxation's first steps, and DFT finished it. No distortion of lower symmetry was looked for, except any that an order of spins or orbitals brings, so the crystal may be unstable against one.", "The values with spin–orbit coupling rest on a further run, with no atom moved and the spins started along c. All the others leave it out. In our tests on six compounds, our DFT code and VASP differed by 0.01 eV per atom on average in the coupling's effect on the formation energy.", "The hull is built from a list of measured and predicted phases of these elements, in the same method. Most of those were relaxed by a learned potential and then loosely by DFT, which in a few left the potential's cell as it was.", "In our tests the cohesive energies of 22 transition metals missed by 0.4 eV per atom on average, and a compound carries its elements' errors in proportion.", "The states at the Fermi level are averaged over about 0.1 eV.", "A label such as Y1 counts that element's sites, in the structure's order.", "The formation energy is relative to hcp Y (ferromagnetic in r²SCAN, unlike the real metal; the moments lower that metal by about 40 meV per Y atom), fcc Rh and fcc Ir."], "caution": "Some of these results are doubtful; see the notes after them.", "structure": {"cell": {"a": 3.408, "c": 10.31}, "sites": [["Y", "1a", 0, 0, 0], ["Y", "2g", 0, 0, 0.3344], ["Rh", "2h", 0.5, 0.5, 0.1651], ["Ir", "1d", 0.5, 0.5, 0.5]], "relaxed_in": "r²SCAN", "before_relaxation": {"source": "a calculated one from the Alexandria database", "space_group": "P4/mmm", "cell": {"a": 3.442, "c": 10.294}, "sites": [["Y", "1a", 0, 0, 0], ["Y", "2g", 0, 0, 0.3351], ["Rh", "2h", 0.5, 0.5, 0.1654], ["Ir", "1d", 0.5, 0.5, 0.5]]}}, "values": {"formation_energy_eV_per_atom": -0.875, "energy_above_hull_meV_per_atom": 11, "cohesive_energy_eV_per_atom": 5.94, "band_gap_eV": 0.0, "states_at_fermi_level_per_eV_per_atom": 0.36, "unenhanced_sommerfeld_coefficient_mJ_per_K2_per_mol_of_atoms": 0.84, "density_g_per_cm3": 9.22, "volume_Å3_per_atom": 19.95, "magnetic_order": "ferromagnetic", "kind_of_order_is_decided_in_this_method": false, "net_moment_μB_per_formula_unit": 0.2, "formation_energy_with_spin_orbit_eV_per_atom": -0.864, "band_gap_with_spin_orbit_eV": 0.0, "states_at_fermi_level_with_spin_orbit_per_eV_per_atom": 0.37, "dimensions_of_bonding": 3, "is_polar": false, "nearest_neighbours_Å": {"Y–Ir": 2.95, "Y–Rh": 2.95}, "neighbours": {"Y1": "8 Rh at 2.95 Å and 6 Y (4 at 3.41 and 2 at 3.45 Å)", "Y2": "4 Ir at 2.95 Å, 4 Rh at 2.98 Å and 6 Y (5 at 3.41 and 1 at 3.45 Å)", "Rh": "8 Y (4 at 2.95 and 4 at 2.98 Å), 5 Rh (1 at 3.40 and 4 at 3.41 Å) and 1 Ir at 3.45 Å", "Ir": "8 Y at 2.95 Å, 4 Ir at 3.41 Å and 2 Rh at 3.45 Å"}, "lowest_mixture_of_other_formulas": [{"formula": "Y4Rh3Ir", "space_group": "P4/mmm", "share_of_atoms": 0.667, "formation_energy_eV_per_atom": -0.882, "structure_is_from": "Alexandria"}, {"formula": "Y2RhIr", "space_group": "Fm-3m", "share_of_atoms": 0.333, "formation_energy_eV_per_atom": -0.891, "structure_is_from": "the Materials Project"}], "energy_above_that_mixture_meV_per_atom": 10}, "notes_on_the_results": {"notes": ["The crystal lies 11 meV per atom above another structure of this formula, one from Alexandria in space group P-3m1. That structure has a formation energy of −0.886 eV per atom and 19.9 Å³ per atom, and is listed with 12 atoms in its primitive cell. On its own mesh of k-points, that structure's gap is zero in r²SCAN.", "The magnetic order is undecided, since the lowest states are too close to rank with confidence. DFT often gives a metal weak moments that the real one lacks, so this one's may not be real."]}, "run_times": {"relaxation_and_ground_state": ["The learned potential PET-MAD, first guess at the structure, which DFT may not use (6 atoms): 13 s on 4 vCPUs (AMD EPYC).", "Our DFT code, r²SCAN single point, 10 runs: from 9 s (6 atoms, 256 k-points, light settings) to 73 s (12 atoms, 128 k-points, spin-polarised, light settings) on 4 vCPUs (Intel Xeon), summing to 6.8 min.", "Our DFT code, r²SCAN single point (12 atoms, 400 k-points, spin-polarised): 35 s on 16 vCPUs (Intel Xeon).", "Our DFT code, r²SCAN relaxation, 3 runs (6 atoms, spin-polarised): from 18 s (800 k-points, 5 steps) to 21 s (726 k-points, 5 steps) on 16 vCPUs (Intel Xeon), summing to 59 s.", "Our DFT code, r²SCAN single point with band energies (6 atoms, 800 k-points, bands at 196 k-points, spin-polarised): 9 s on 16 vCPUs (Intel Xeon).", "Our DFT code, r²SCAN single point with density of states (6 atoms, 144 k-points, 1,152-point k-mesh for the density of states, spin-polarised): 29 s on 4 vCPUs (Intel Xeon).", "Our DFT code, r²SCAN+SOC single point with density of states (6 atoms, 144 k-points, 1,152-point k-mesh for the density of states): 26 s on 16 vCPUs (Intel Xeon).", "Together these used 65 vCPU-minutes."]}}